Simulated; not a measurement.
{"formula": "Cs2PbTeSe", "space_group": "P2_1/m", "property": "electric field gradients and quadrupole couplings", "method": {"name": "r²SCAN+rVV10", "program": "dft", "known_error": "In our tests on 74 crystals, 83 quadrupole couplings of various elements lay typically 10% from the measured ones, and within 25% four times in five, though small ones can be far off."}, "notes": ["The gradients are for atoms at rest. Vzz is the tensor's principal value of largest size. A coupling is the size of eQVzz/h, for the isotope's tabulated quadrupole moment Q (Stone, IAEA, INDC(NDS)-0833, 2021). A site's number counts its element's sites in the structure's order.", "Spin–orbit coupling is left out, which can move the gradients at and beside Pb and Te. In our tests it moved some heavy elements' by next to nothing, and Bi's in Bi₂Se₃ by over half.", "We haven't compared a gradient at Pb with measurement, so the known error doesn't cover it.", "The remaining notes are on the crystal's structure and ground state.", "Without spin–orbit coupling, the gap in r²SCAN+rVV10 of a compound of Pb, Bi or Po can be far wider than the real one, as it is in PbTe and Bi₂Te₃.", "With spin–orbit coupling a gap in r²SCAN+rVV10 is usually too narrow, so it needn't be nearer the real one than the gap without."], "caution": "Some of these results are doubtful; see the notes after them.", "structure": {"cell": {"a": 9.911, "b": 4.694, "c": 10.522, "beta": 101.81}, "sites": [["Cs", "2e", 0.1381, 0.25, 0.3854], ["Cs", "2e", 0.2915, 0.25, 0.9066], ["Pb", "2e", 0.5168, 0.25, 0.3759], ["Te", "2e", 0.629, 0.25, 0.7942], ["Se", "2e", 0.779, 0.25, 0.3487]], "relaxed_in": "r²SCAN+rVV10", "starting_structure": "a calculated one from the Alexandria database"}, "values": {"sites": {"Cs1": {"Vzz_1e21_V_per_m2": -2.11, "asymmetry": 0.1, "Vzz_axis": "at 59° to its shortest bond (to Se)", "isotope": "133Cs", "quadrupole_coupling_size_MHz": 0.175, "highest_NQR_line_MHz": 0.037}, "Cs2": {"Vzz_1e21_V_per_m2": 8.84, "asymmetry": 0.85, "Vzz_axis": "along a", "isotope": "133Cs", "quadrupole_coupling_size_MHz": 0.733, "highest_NQR_line_MHz": 0.145}, "Pb": {"Vzz_1e21_V_per_m2": -34.0, "asymmetry": 0.02}, "Te": {"Vzz_1e21_V_per_m2": -25.9, "asymmetry": 0.51}, "Se": {"Vzz_1e21_V_per_m2": 23.9, "asymmetry": 0.14}}}, "ground_state": {"method": "r²SCAN+rVV10", "program": "dft", "energy_above_hull_meV_per_atom": 28, "magnetic_order": "none"}, "notes_on_the_results": {"notes": ["Where the asymmetry is near 1, Vzz's sign and axis say little."]}, "run_times": {"this_property": ["r²SCAN+rVV10 single point with electric field gradients (10 atoms, 80 k-points): 13 s on 16 vCPUs (AMD EPYC)."]}}